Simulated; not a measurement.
{"formula": "LuMoO4Cl", "space_group": "P-1", "property": "relaxed structure and formation energy", "method": {"name": "r²SCAN", "program": "dft", "known_error": "On oxides and halides in our tests, it missed measured formation enthalpies by 0.07 eV per atom and volumes by 1% on average. Its competing phases and elements may have used any of our builds. Put on one zero, their energies agreed within 0.13 meV per atom in nine of ten, but about one magnetic run in fifty ended in another state."}, "notes": ["A learned potential took the relaxation's first steps, and DFT finished it. No distortion of lower symmetry was looked for, except any that an order of spins or orbitals brings, so the crystal may be unstable against one.", "The hull is built from a list of measured and predicted phases of these elements, in the same method. Most of those were relaxed by a learned potential and then loosely by DFT, which in a few left the potential's cell as it was.", "In our tests the cohesive energies of 22 transition metals missed by 0.4 eV per atom on average, and a compound carries its elements' errors in proportion.", "A label such as O1 counts that element's sites, in the structure's order.", "The formation energy is relative to hcp Lu (ferromagnetic in r²SCAN, unlike the real metal; the moments lower that metal by about 25 meV per Lu atom), bcc Mo, O₂ molecules and Cl₂ molecules.", "In a wide-gap oxide of Ti, V, Nb, Ta, Mo or W, the gap in r²SCAN is typically 0 to 15% below the measured edge of absorption, by our tests."], "caution": "Some of these results are doubtful; see the notes after them.", "structure": {"cell": {"a": 5.879, "b": 6.468, "c": 6.848, "alpha": 73.78, "beta": 77.56, "gamma": 70.9}, "sites": [["Lu", "2i", 0.2414, 0.2, 0.3693], ["Mo", "2i", 0.3799, 0.3554, 0.7667], ["O", "2i", 0.0941, 0.5207, 0.6954], ["O", "2i", 0.3537, 0.2483, 0.0318], ["O", "2i", 0.4206, 0.4774, 0.3011], ["O", "2i", 0.4789, 0.1325, 0.6281], ["Cl", "2i", 0.007, 0.0282, 0.7297]], "relaxed_in": "r²SCAN", "before_relaxation": {"source": "a calculated one from the Materials Project", "space_group": "P-1", "cell": {"a": 5.94, "b": 6.501, "c": 6.94, "alpha": 73.47, "beta": 77.85, "gamma": 71.1}, "sites": [["Lu", "2i", 0.2424, 0.1984, 0.3688], ["Mo", "2i", 0.3762, 0.3558, 0.7674], ["O", "2i", 0.0912, 0.5229, 0.6902], ["O", "2i", 0.3441, 0.2501, 0.0342], ["O", "2i", 0.4233, 0.4744, 0.2983], ["O", "2i", 0.4777, 0.1297, 0.6294], ["Cl", "2i", 0.0101, 0.025, 0.7255]]}}, "values": {"formation_energy_eV_per_atom": -2.697, "energy_above_hull_meV_per_atom": 0, "cohesive_energy_eV_per_atom": 5.93, "band_gap_eV": 3.23, "gap_is_direct": false, "least_direct_gap_eV": 3.5, "density_g_per_cm3": 5.26, "volume_Å3_per_atom": 16.72, "magnetic_order": "none", "dimensions_of_bonding": 3, "is_polar": false, "nearest_neighbours_Å": {"Mo–O": 1.74, "Lu–O": 2.22, "Lu–Cl": 2.68}, "neighbours": {"Lu": "5 O at 2.22 to 2.35 Å and 2 Cl at 2.68 and 2.69 Å", "Mo": "4 O at 1.74 to 1.82 Å [MoO₄ tetrahedron, angles 106 to 112°]", "O1, O2 and O3": "1 Mo at 1.74 to 1.76 Å and 1 Lu at 2.22 to 2.26 Å", "O4": "1 Mo at 1.82 Å and 2 Lu at 2.24 and 2.35 Å", "Cl": "2 Lu at 2.68 and 2.69 Å (104° apart)"}, "shortest_distances_of_other_pairs_Å": {"Lu–Mo": 3.48, "Lu–Lu": 3.71, "Mo–Mo": 3.81}, "lowest_mixture_of_other_formulas": [{"formula": "Lu2Mo3O12", "space_group": "Pbcn", "share_of_atoms": 0.809, "formation_energy_eV_per_atom": -2.704, "structure_is_from": "the Materials Project"}, {"formula": "LuCl3", "space_group": "C2/m", "share_of_atoms": 0.191, "formation_energy_eV_per_atom": -2.568, "structure_is_from": "Alexandria"}], "energy_above_that_mixture_meV_per_atom": -19}, "notes_on_the_results": {"notes": ["Through its 5 O and 2 Cl, Lu shares edges with 2 Lu, and corners with 5 Mo. Through its 4 O, Mo shares corners with 5 Lu.", "Another structure of this formula, one built by analogy with a form of TmMoO₄Cl, in space group C2/m, lies 4 meV per atom above the crystal, which counts as a tie, and has nearly the same volume.", "The relaxed crystal is itself among the listed phases, one from the Materials Project, and the Materials Project or the COD lists a sample in its space group.", "No moments survive from a start with parallel spins.", "The band gap is indirect, from the zone-boundary point k = (0, 0.5, 0) to the zone-boundary point k = (0, 0, 0.5). The least direct gap lies at a point near k = (0.18, −0.27, 0.02). Here k is in the reciprocal axes of the conventional cell."]}, "run_times": {"relaxation_and_ground_state": ["r²SCAN single point, 2 runs (14 atoms): 8 s (48 k-points, spin-polarised) and 10 s (192 k-points) on 16 vCPUs (AMD EPYC).", "r²SCAN relaxation (14 atoms, 48 k-points, 6 steps): 11 s on 16 vCPUs (AMD EPYC).", "r²SCAN single point with band energies, 3 runs (14 atoms, 48 k-points): from 7 s (bands at 47 k-points) to 11 s (bands at 155 k-points) on 16 vCPUs (AMD EPYC), summing to 26 s.", "Together these used 15 vCPU-minutes."]}}